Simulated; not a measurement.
{"formula": "LaB2O4Cl", "space_group": "P-1", "property": "surface energy and band edges", "of": {"face": "(0 1 0)", "termination": "Cl, with La at 1.47 Å, O at 2.23 Å and O at 2.75 Å beneath it as cut"}, "method": {"name": "r²SCAN on a slab, with HSE06 for the band edges that are marked so", "program": "dft", "known_error": "In our tests on ten faces, ionisation energies were on average 0.4 eV off in HSE06 and 0.8 in r²SCAN, and up to 1.1 and 1.7 too low (MgO), and seven faces' affinities 0.3 and 0.4 eV off on average, and up to 0.9 and 1.2; the surface energy is untested."}, "notes": ["The band edges are the crystal's own, and leave out the face's states in the gap.", "The cut isn't flat, but goes round some atoms.", "The cut breaks 17.3 La–O (2.66 to 2.86 Å), 5.8 B–Cl (2.86 Å) and 5.8 La–Cl (2.99 Å) bonds per nm², for the two new faces together.", "The slab is bare and stoichiometric. A learned potential (PET-OMat) chose its cut and starting positions, from which r²SCAN relaxed it, with its middle held. A reconstruction may have been missed.", "The remaining notes are on the crystal's structure and ground state.", "The gap in r²SCAN is typically 20 to 30% too narrow, by our tests."], "caution": "Some of these results are doubtful; see the notes after them.", "values": {"surface_energy_J_per_m2": 0.69, "ionisation_energy_eV": 7.72, "electron_affinity_eV": 2.75, "ionisation_energy_hse06_eV": 8.27, "electron_affinity_hse06_eV": 1.61, "gap_at_face_eV": 4.83, "empty_surface_states_below_conduction_bottom_eV": 0.15, "tensile_surface_stress_averaged_over_directions_N_per_m": -0.5, "outer_atoms_move_out_from_slab_middle_A": {"Cl": 0.35}}, "structure": {"cell": {"a": 4.238, "b": 6.629, "c": 8.203, "alpha": 82.04, "beta": 89.29, "gamma": 72.12}, "sites": [["La", "2i", 0.2137, 0.0321, 0.2219], ["B", "2i", 0.1662, 0.3502, 0.8539], ["B", "2i", 0.4368, 0.4378, 0.1919], ["O", "2i", 0.0992, 0.4649, 0.1756], ["O", "2i", 0.1617, 0.1547, 0.9201], ["O", "2i", 0.366, 0.7626, 0.7926], ["O", "2i", 0.4773, 0.3752, 0.8199], ["Cl", "2i", 0.1479, 0.2028, 0.543]], "relaxed_in": "r²SCAN", "starting_structure": "a measured one from the Crystallography Open Database", "slab": {"atoms": 48, "thickness_A": 18.7, "surface_cell": {"a": 4.24, "b": 8.2, "gamma": 90.7}}}, "ground_state": {"method": "r²SCAN", "program": "dft", "energy_above_hull_meV_per_atom": 0, "magnetic_order": "none"}, "notes_on_the_results": {"notes": ["Relaxing moves Cl atoms by up to 1.9 Å, so the values are of a face that has rearranged, and may no longer end as it was cut."]}, "run_times": {"this_property": ["The learned potential PET-OMat, first guess at the structure, which DFT may not use (16 atoms): 14 s on 4 vCPUs (Intel Xeon).", "The learned potential PET-OMat, screening and relaxations of candidate slabs, 3 runs (at most 128 atoms): from 99 s (1 face) to 14 min (17 faces) on 16 vCPUs (AMD EPYC), summing to 17 min.", "r²SCAN relaxation in a fixed cell (32 atoms, 12 k-points, cell with vacuum, 7 steps): 39 s on 4 vCPUs (Intel Xeon 6975P-C).", "r²SCAN relaxation in a fixed cell, 5 runs (cell with vacuum): from 15 s (32 atoms, 8 k-points, 8 steps) to 57 s (48 atoms, 8 k-points, 10 steps) on 16 vCPUs, summing to 2.6 min.", "r²SCAN single point, 9 runs: from 11 s (16 atoms, 60 k-points) to 38 s (32 atoms, 15 k-points, cell with vacuum) on 4 vCPUs, summing to 3.5 min.", "r²SCAN single point, 3 runs (48 atoms, cell with vacuum): from 20 s (20 k-points) to 30 s (15 k-points) on 16 vCPUs (Intel Xeon), summing to 78 s.", "r²SCAN single point with band energies, 3 runs (48 atoms, cell with vacuum): from 23 s (15 k-points, bands at 35 k-points) to 50 s (20 k-points, bands at 35 k-points) on 16 vCPUs, summing to 1.7 min.", "r²SCAN single point with band energies, 2 runs (16 atoms, bands at 1 k-point): 13 s (30 k-points) and 15 s (40 k-points) on 4 vCPUs (Intel Xeon).", "HSE06 single point with band energies (16 atoms, 30 k-points, bands at 2 k-points): 31 s on 16 vCPUs (Intel Xeon).", "HSE06 single point, 3 runs (32 atoms, 6 k-points, cell with vacuum): 26 to 65 s each on 16 vCPUs (Intel Xeon), summing to 2.5 min.", "Together these used 7.3 vCPU-hours.", "These runs were for 3 cuts of its faces together."]}}